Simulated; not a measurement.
{"formula": "Sc2Zn16Si", "space_group": "R3m", "property": "plasma frequency and Fermi velocity", "method": {"name": "r²SCAN", "program": "The DFT code and BoltzTraP2 26.3.1", "known_error": "In our tests on 28 metals, its plasma frequencies missed the measured ones by 13% in the median and were mostly too high, most of all in the magnets Fe and FeSn, at 1.7 and 2.6 times the measured."}, "notes": ["BoltzTraP2 interpolated the bands from 1794 irreducible k-points. The sums over the Fermi surface are at 300 K, without spin–orbit coupling. The plasma frequency is Drude's, unscreened. All electrons are taken to have one mean free path λ, which isn't calculated. Correlations that make electrons heavier are left out."], "values": {"plasma_frequency_eV": 4.06, "rms_fermi_velocity_1e5_m_per_s": 6.28, "resistivity_times_mean_free_path_1e-16_ohm_m2": 20.1, "lowest_plasma_frequency_eV": 3.78, "highest_plasma_frequency_eV": 4.56, "resistivity_times_mean_free_path_along_best_axis_1e-16_ohm_m2": 17.7, "resistivity_times_mean_free_path_along_worst_axis_1e-16_ohm_m2": 21.6}, "structure": {"cell": {"a": 8.801, "c": 12.718}, "sites": [["Sc", "3a", 0, 0, 0], ["Sc", "3a", 0, 0, 0.3416], ["Zn", "3a", 0, 0, 0.5808], ["Zn", "9b", 0.1624, 0.8376, 0.1627], ["Zn", "9b", 0.1637, 0.8363, 0.5053], ["Zn", "9b", 0.1729, 0.8271, 0.8482], ["Zn", "18c", 0.0197, 0.3526, 0.3386], ["Si", "3a", 0, 0, 0.7765]], "relaxed_in": "r²SCAN", "starting_structure": "a calculated one from the Alexandria database"}, "ground_state": {"method": "r²SCAN", "program": "dft", "energy_above_hull_meV_per_atom": 35, "magnetic_order": "none"}, "notes_on_the_results": {"notes": ["The plasma frequency is 3.78 eV in the ab plane and 4.56 along c, with a root mean square of 4.06. On their own k-mesh, these sums have 0.24 states per eV and atom at the Fermi level.", "The resistivity times λ is 21.6 × 10⁻¹⁶ Ω m² in the ab plane and 17.7 along c, with a harmonic mean of 20.1."]}, "run_times": {"this_property": ["r²SCAN single point with band energies, 9 runs (19 atoms, 175 k-points): from 16 s (bands at 44 k-points) to 8.2 min (bands at 1,794 k-points) on 16 vCPUs, summing to 16 min.", "BoltzTraP2, band interpolation and Boltzmann transport, 5 runs (19 atoms): from 4 s (4 bands, 44 irreducible k-points) to 26 s (5 bands, 1,794 irreducible k-points) on 4 vCPUs (AMD EPYC), summing to 46 s.", "Together these used 4.3 vCPU-hours."]}}